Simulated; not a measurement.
{"formula": "Pb3O4", "space_group": "P4_2/mbc", "property": "relaxed structure and ground state", "method": {"name": "vdW-DF3-opt2", "program": "VASP 6.6.1", "in_general": "The crystal is relaxed with density functional theory in VASP, a plane-wave PAW code, using vdW-DF3-opt2, a nonlocal van der Waals functional, with spin. DFT starts from a learned potential's guess (PET-MAD or PET-OMat) where that lies near the starting structure, and from the starting structure too where the guess goes far. A few collinear magnetic orders are tried wherever a moment survives, and the relaxation keeps the starting symmetry unless such an order lowers it. All this is at 0 K, for perfectly ordered crystals, without zero-point energy, spin–orbit coupling or a Hubbard U. VASP gives the energies, forces and stresses, and our own optimiser moves the atoms and the cell, with the stress corrected for the finite cutoff.", "caveats": ["Spin–orbit coupling, which is left out, may narrow or close this gap. In our tests on 186 insulators with lead, pooled over methods from PBE and r²SCAN to hybrids and G₀W₀, it took 0.3 eV off the gap in the median, and up to 1.4."]}, "structure": {"cell": {"a": 8.884, "c": 6.706}, "sites": [["Pb", "4d", 0, 0.5, 0.25], ["Pb", "8h", 0.1436, 0.1622, 0], ["O", "8g", 0.3275, 0.8275, 0.25], ["O", "8h", 0.0931, 0.6376, 0]], "relaxed_in": "vdW-DF3-opt2", "starting_structure": "a measured one from the Crystallography Open Database", "before_relaxation": {"space_group": "P4_2/mbc", "cell": {"a": 8.811, "c": 6.563}, "sites": [["Pb", "4d", 0, 0.5, 0.25], ["Pb", "8h", 0.14, 0.163, 0], ["O", "8g", 0.329, 0.829, 0.25], ["O", "8h", 0.096, 0.637, 0]]}}, "values": {"volume_Å3_per_atom": 18.9, "density_g_per_cm3": 8.6, "formation_energy_eV_per_atom": -1.138, "band_gap_eV": 1.14, "least_direct_gap_eV": 1.22, "magnetic_order": "none"}, "measured": ["Measured at 293 K: a = 8.811 Å and c = 6.563 Å (Gavarri and Weigel, Journal of Solid State Chemistry, 1975; COD 9012124). The relaxed volume is 3.9% larger. In the measured cell, the relaxed fractional coordinates put every atom within 0.04 Å of its measured place."], "notes_on_the_results": {"notes": ["Relaxed Pb₃O₄: space group P4_2/mbc, 28 atoms in the primitive cell, 18.90 Å³ per atom, 8.60 g/cm³", "Neighbours: Pb1 has 6 O (2 at 2.17 and 4 at 2.23 Å) [PbO₆ octahedron, angles 83 to 99°]. Pb2 has 4 O (2 at 2.24, 1 at 2.35 and 1 at 2.75 Å) [PbO₄, all to one side, with angles of 70, 87, 97 and 145°]. O1 has 3 Pb (1 at 2.17 and 2 at 2.24 Å). O2 has 4 Pb (2 at 2.23, 1 at 2.35 and 1 at 2.75 Å). The shortest Pb–Pb distance is 3.35 Å.", "Formation energy: −1.138 eV per atom, from fcc Pb (space group Fm-3m) and O₂ molecules.", "Magnetism: no moments survive from a start with parallel spins.", "Band gap (vdW-DF3-opt2): 1.14 eV, indirect, from M to Γ. The least direct gap is 1.22 eV, at Γ. Spin–orbit coupling, which is left out, may narrow or close this gap. In our tests on 186 insulators with lead, pooled over methods from PBE and r²SCAN to hybrids and G₀W₀, it took 0.3 eV off the gap in the median, and up to 1.4."]}, "run_times": {"this_calculation": ["VASP, vdW-DF3-opt2 single point, 2 runs (28 atoms): 2.0 min (8 k-points, spin-polarised, light settings) and 2.2 min (54 k-points) on 32 vCPUs (AMD EPYC).", "The learned potential PET-OMat, finite-difference Hessian to precondition DFT's relaxation (28 atoms): 11 s on 4 vCPUs (AMD EPYC).", "VASP, vdW-DF3-opt2 relaxation (28 atoms, 8 k-points, 3 steps): 3.2 min on 32 vCPUs (AMD EPYC).", "VASP, vdW-DF3-opt2 single point with band energies (28 atoms, 16 k-points, bands at 34 k-points): 5.3 min on 32 vCPUs (AMD EPYC).", "Together these used 6.8 vCPU-hours."]}}